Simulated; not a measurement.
{"formula": "Ca6NiAg2", "space_group": "P2_1/c", "property": "Bader charges", "method": {"name": "r²SCAN, with Bader's analysis of the density", "program": "our DFT code", "known_error": "In our tests on over 100 crystals, our DFT code's and VASP's mean charges of an element differed by 0.01 e in the median, and by about 0.3 e at most, in perchlorates, where our DFT code's match a calculation with all the electrons."}, "notes": ["Sites are numbered by element in the order of the structure's list, and are given only where an element's atoms differ by 0.05 e or more.", "A Bader charge is not an oxidation state: in a salt it's usually smaller, and in an alloy it also counts how the atoms share the space.", "Our own script averages the atoms' charges, and gives any maximum of the density on a bond between two like atoms of a non-metal or metalloid to those atoms.", "Electrons between the atoms, as in an electride, count as an atom's unless the density has a maximum there."], "values": {"mean_charges_e": {"Ca": 1.15, "Ni": -2.25, "Ag": -2.33}, "charges_of_unlike_sites_e": {"Ca1": 1.17, "Ca2": 1.12, "Ca3": 1.17}, "mean_basin_volumes_Å3": {"Ca": 20.4, "Ni": 41.6, "Ag": 57.1}}, "structure": {"cell": {"a": 6.871, "b": 7.966, "c": 12.152, "beta": 123.18}, "sites": [["Ca", "4e", 0.0958, 0.1877, 0.4406], ["Ca", "4e", 0.2748, 0.6692, 0.4388], ["Ca", "4e", 0.3839, 0.033, 0.2502], ["Ni", "2a", 0, 0, 0], ["Ag", "4e", 0.1861, 0.1166, 0.742]], "relaxed_in": "r²SCAN", "starting_structure": "a calculated one from the Alexandria database"}, "ground_state": {"method": "r²SCAN", "program": "our DFT code", "energy_above_hull_meV_per_atom": 47, "magnetic_order": "none"}, "run_times": {"this_property": ["Our DFT code, r²SCAN single point with Bader charges (18 atoms, 160 k-points): 40 s on 16 vCPUs (AMD EPYC)."]}}